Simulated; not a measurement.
{"formula": "SnVF2", "space_group": "C2/m", "property": "electric field gradients and quadrupole couplings", "method": {"name": "r²SCAN+U+rVV10 (U = 1 eV on V)", "program": "dft", "known_error": "In our tests on 74 crystals, none a known magnet or with a U, 83 quadrupole couplings lay typically 10% from the measured ones, but small ones can be far off, and in four salts with nearly degenerate d orbitals Fe's Mössbauer splittings were mostly 1.6 to 3 times too large."}, "notes": ["The gradients are for atoms at rest. Vzz is the tensor's principal value of largest size. A coupling is the size of eQVzz/h, for the isotope's tabulated quadrupole moment Q (Stone, IAEA, INDC(NDS)-0833, 2021).", "Spin–orbit coupling is left out, which can move the gradients at and beside Sn. In our tests it moved some heavy elements' by next to nothing, and Bi's in Bi₂Se₃ by over half.", "The gradients are those of the magnetic state, whose order, uneven filling of the orbitals or slight distortion can give a site a gradient or an asymmetry that the structure's symmetry forbids. Where it makes a site's atoms differ, the largest is given. An NQR line leaves out the hyperfine field of that order, which would split it.", "The remaining notes are on the crystal's structure and ground state.", "A non-collinear magnetic order, of which none was calculated, may be lower.", "r²SCAN+U+rVV10 can choose the wrong magnetic order, or give one to a crystal that really has none.", "With a U, an order of the d orbitals can distort a crystal far more than it really does."], "caution": "Some of these results are doubtful; see the notes after them.", "structure": {"cell": {"a": 5.451, "b": 3.22, "c": 8.767, "beta": 102.74}, "sites": [["Sn", "2a", 0, 0, 0], ["V", "2d", 0, 0.5, 0.5], ["F", "4i", 0.2036, 0, 0.6148]], "relaxed_in": "r²SCAN+U+rVV10 (U = 1 eV on V)", "starting_structure": "a calculated one from the Alexandria database"}, "values": {"sites": {"Sn": {"Vzz_1e21_V_per_m2": 6.67, "asymmetry": 0.25}, "V": {"Vzz_1e21_V_per_m2": 1.32, "asymmetry": 0.19, "Vzz_axis": "at 59° to its shortest bond (to F)", "isotope": "51V", "quadrupole_coupling_size_MHz": 1.66, "highest_NQR_line_MHz": 0.355}, "F": {"Vzz_1e21_V_per_m2": -3.8, "asymmetry": 0.12}}}, "ground_state": {"method": "r²SCAN+U+rVV10", "program": "dft", "energy_above_hull_meV_per_atom": 268, "magnetic_order": "antiferromagnetic"}, "notes_on_the_results": {"notes": ["By Löwdin's projections, V's d orbitals hold 3.50 electrons, and dxy + dx²−y² − (dxz + dyz)/2 − dz² is −0.13, with z along the axis of Vzz. These counts move charge from anions to cations, so they compare only between sites with like neighbours, and to about 0.03 electron. A positive imbalance makes Vzz more positive, but uneven p orbitals, which aren't counted, often outweigh it.", "At Sn and F, a coarser mesh of k-points may change the gradient by up to a quarter, or by 0.04 × 10²¹ V/m² where it is small.", "The remaining notes are on the crystal's structure and ground state.", "The crystal's relaxation began in space group R-3m with 4 atoms in the primitive cell, and didn't keep that symmetry.", "The electrons with a U may settle in several states, and this is the lowest that a search found in this cell.", "The crystal comes out as a metal with its U, which suits insulators: a U favours moments, and an order of charges or orbitals that would open a gap can be missed."]}, "run_times": {"this_property": ["r²SCAN+U+rVV10 single point with electric field gradients, 2 runs (8 atoms, spin-polarised): 78 s (1,440 k-points) and 2.2 min (2,750 k-points) on 16 vCPUs (AMD EPYC).", "r²SCAN+U+rVV10 single point (8 atoms, 1,728 k-points, spin-polarised): 2.0 min on 16 vCPUs (AMD EPYC).", "Together these used 88 vCPU-minutes."]}}